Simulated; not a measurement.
{"material": "amorphous Ti₄₄Hf₃₂Y₂₄ oxide", "nominal_atomic_percent": {"Hf": 11.11, "O": 65.28, "Ti": 15.28, "Y": 8.33}, "how_its_cells_were_made": "The learned potential PET-MAD-S 1.6 cooled 6 melts of about 98 atoms (starting temperature 4200 to 4400 K) at 92 to 97 K/ps, with its pressure corrected to DFT's, to 45% of their starting temperature, and then to 300 K in a few ps. VASP, in r²SCAN+rVV10 without spin, then relaxed each glass's atoms and volume at 0 K. Springs kept the hot anions from pairing. So fast a quench leaves more disorder than a real glass has, and the composition may really crystallise or unmix.", "cell": "Number 1 of 6. One cell's values scatter about the glass's.", "atoms_in_the_cell": {"Hf": 11, "O": 64, "Ti": 15, "Y": 8}, "structure": {"method": "A learned potential's quench, last relaxed in r²SCAN+rVV10 by our DFT code.", "cubic_cell_side_angstrom": 10.629, "positions_angstrom": {"Hf": [[0.67, 10.21, 7.59], [0.16, 8.7, 0.46], [9.27, 0.63, 10.3], [1.56, 2.61, 9.65], [5.9, 2.49, 5.72], [7.74, 5.24, 4.17], [5.42, 7.41, 5.42], [6.93, 5.63, 8.02], [3.87, 4.05, 7.79], [4.37, 6.98, 9.16], [0.58, 4.44, 4.62]], "O": [[0.89, 6.42, 5.09], [4.79, 9.08, 9.52], [5.11, 4.44, 6.24], [8.27, 8.76, 6.91], [8.59, 2.04, 1.06], [1.46, 7.65, 2.14], [0.86, 3.14, 0.85], [5.12, 0.99, 10.3], [3.35, 3.56, 9.94], [4.38, 9.28, 5.86], [3.34, 6.79, 5.37], [6.61, 8.63, 1.81], [8.35, 4.3, 8.27], [10.37, 10.51, 1.14], [2.08, 3.77, 3.34], [8.41, 3.51, 3.07], [5.84, 0.7, 4.94], [9.83, 9.41, 9.41], [6.43, 0.79, 2.29], [2.34, 1.19, 0.35], [3.82, 2.23, 5.09], [8.77, 7.11, 4.2], [10.42, 5.06, 2.71], [5.64, 7.5, 7.52], [5.75, 6.12, 3.86], [9.87, 0.32, 6.47], [6.29, 3.53, 0.94], [7.41, 10.34, 10.36], [0.43, 2.58, 5.55], [3.92, 7.08, 0.52], [2.14, 0.74, 3.27], [8.11, 1.6, 8.8], [6.15, 10.4, 7.75], [7.18, 6.11, 6.04], [7.84, 5.92, 2.19], [3.89, 2.39, 2.11], [2.13, 9.14, 0.06], [0.07, 2.23, 2.99], [8.89, 9.97, 3.86], [2.35, 4.29, 5.93], [3.67, 8.31, 3.28], [6.43, 6.88, 9.92], [7.79, 2.11, 6.01], [10.55, 6.69, 10.46], [0.75, 8.32, 7.03], [9.3, 8.02, 1.68], [0.22, 1.15, 8.97], [1.83, 0.43, 6.13], [6.15, 3.46, 3.89], [2.93, 10.59, 8.47], [3.09, 8.06, 7.88], [9.26, 4.67, 0.35], [5.22, 5.04, 8.94], [0.34, 5.92, 7.64], [0.16, 3.78, 8.89], [1.22, 9.09, 4.47], [6.63, 8.7, 4.48], [4.17, 9.96, 1.43], [9.34, 4.7, 5.39], [8.6, 6.73, 8.5], [2.9, 5.75, 8.25], [4.25, 4.97, 1.86], [2.52, 2.48, 7.79], [5.4, 2.4, 7.81]], "Ti": [[4.24, 9.49, 7.66], [9.88, 5.39, 9.15], [4.43, 3.53, 0.85], [1.97, 7.65, 4.03], [7.01, 2.59, 2.29], [1.95, 2.23, 2.25], [8.09, 8.5, 3.22], [3.09, 8.31, 1.49], [2.23, 2.25, 6.01], [9.58, 6.11, 1.48], [6.32, 1.21, 8.85], [9.81, 3.27, 1.75], [1.9, 6.74, 6.95], [6.05, 10.21, 1.05], [3.44, 10.58, 10.29]], "Y": [[5.91, 6.45, 1.47], [7.67, 10.41, 5.75], [4.03, 4.51, 4.15], [9.48, 7.08, 6.33], [9.45, 2.66, 7.26], [7.45, 8.64, 8.86], [0.18, 0.43, 4.32], [4.1, 10.57, 3.99]]}}, "density": {"method": "The volume that VASP's r²SCAN+rVV10 gave after the learned potential's quench.", "known_error": "It was 4% from the measured density (root mean square) in 45 oxide glasses and dense films.", "g_per_cm3": 6.11}, "thermal_conductivity": {"method": "Calculated by the harmonic theory of Allen and Feldman, in r²SCAN+rVV10 without spin, by our plane-wave PAW DFT code. That relaxed the cell's atoms again at its volume, to 0.003 eV/Å, and found its force constants by perturbation theory, at 500 eV and Γ. They were interpolated to 4×4×4 wavevectors, with the long-ranged forces of the Born charges. A mode's diffusivity sums its couplings to the others by the heat flux, and we gave that sum's delta function a Gaussian's standard deviation of 1.2 meV, which is four spacings of the lower half of the modes. The modes have Bose–Einstein statistics, and the structure is frozen at every temperature. Anharmonicity, the long free paths of sound waves, any electrons' heat and a film's interfaces are left out.", "known_error": "It usually reads low, and it failed its check on films. For about 55 bulk oxide glasses at room temperature, it gave a median 0.8 of the measured value, and 0.65 to 1.1 for eight in ten. About a quarter of those were measured as diffusivities, which we multiplied by our own heat capacities. For 19 oxide and nitride films the median was 0.8 too, but that range was 0.5 to 1.6, and it predicted the changes between one laboratory's films no better than assuming none. In–Zn and In–Ga–Zn oxides read 0.45 to 0.75, and no oxide of Hf or Zr could be checked. Other temperatures are nearly unchecked, and the cold values can be much lower still, as Si₃N₄'s was at 100 K.", "at_300_k_w_per_m_k": 0.914, "along_x_y_and_z_at_300_k_w_per_m_k": [0.952, 0.898, 0.892], "by_temperature_w_per_m_k": {"100 K": 0.428, "150 K": 0.612, "200 K": 0.747, "250 K": 0.844, "300 K": 0.914, "400 K": 1.0, "500 K": 1.05, "600 K": 1.08}}, "dielectric_response": {"method": "Perturbation theory in r²SCAN+rVV10 by our DFT code, on a shifted 2×2×2 mesh, with the ions' part from the harmonic modes at Γ. One soft mode can dominate that part in a cell.", "known_error": "These weren't themselves checked against measurements. In 356 oxide cells both constants were a median 2% above those of a method in VASP, whose static constant erred by about 25% against measured oxides. That one was 1.6 to 1.8 times too high for five of nine films with much La or Zr, and only 0.4 to 0.6 of the four highest measured constants, those of Nb₂O₅, SrTa₂O₆, LaLuO₃ and a bismuth borate.", "electronic_dielectric_constant": 4.67, "static_dielectric_constant": 32.0, "mean_born_charges_e": {"Hf": 5.11, "O": -2.5, "Ti": 4.77, "Y": 4.05}}, "run_times": ["r²SCAN+rVV10 relaxation, perturbation theory with a field and Allen–Feldman sums in our DFT code (98 atoms): 487 s on 16 vCPUs (AMD EPYC)."]}